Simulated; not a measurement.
{"material": "amorphous SiO₂/largely crystalline HfO₂ with an oxide layer of 75% Gd and 25% Zr", "family": "dipole layers between amorphous silica and largely crystalline hafnia", "design": {"dopant": "Zr", "codopant": "Gd", "share": 75}, "added_cations_1e14_per_cm2": {"Gd": 5.44, "Zr": 1.81}, "method": "Learned potentials made this structure. NEP89 quenched the two films, and PET-MAD relaxed them, and then, with every mass set to 25 u, melted the middle of the stack at 5000 K, held it at 3200 K for 4.5 ps, cooled it to 1400 K in 9 ps and then to 100 K, and relaxed it. r²SCAN in VASP at 420 eV (PAW, Γ point, dipole correction) then relaxed it for up to 12 steps, towards 0.12 eV/Å. Atoms tagged 0 stayed where the potentials put them, and those tagged 2 moved as one body. A threshold shift is the vacuum step of a blank, which is the same stack with a layer of HfO₂, less this stack's. The learned potential is poor for open 4f shells, so it melted Y in place of Gd, and only the DFT relaxation tells the two apart. There Gd is trivalent, with its 4f electrons held in the core, so their levels are left out of the gap. Our DFT code has no PAW file of Eu, Gd or Yb with 4f in the core, so VASP calculated these cells. The undoped ones are our DFT code's.", "check_against_measurements": "This method missed its check: for six elements, differences between mean shifts were 0.32 V off, where 0.25 was allowed and predicting no change gives 0.44. That supports a large change's direction, and not its size. The other quantities are unchecked. Measured with Gd alone, in other stacks: about −0.35 V from a cap of unknown dose, though +0.11 V without the gate's silicon overlayer (Caraveo-Frescas et al., Applied Physics Letters, 2012). No measured shift was compared for Zr.", "limits": "There is no silicon channel, gate metal or fixed charge, and the layer was put at the interface by hand. The potentials have no explicit long-range electrostatics. PET-MAD's energies favour large dipoles more than r²SCAN's do, so it probably exaggerates differences between layers. The slab's free faces can set its gap. The melt's height is fixed by an assumed volume for each oxide, which the added thickness mostly repeats.", "note": "This is one small glass. Its step scatters from glass to glass by 0.6 to 1.2 V, depending on the layer, so only the mean of many is a prediction. A state's shares are of its weight inside VASP's PAW spheres, and another division would give other shares.", "zero_of_the_shifts": "The blank only adds HfO₂ to HfO₂, which should shift nothing, yet its vacuum step lies 0.26 ± 0.05 V from that of the stack with no layer, for an unknown cause. So the zero of these shifts is unsure by about that much, and those from the blank were mostly more negative than the measured ones. This layer's mean shift is negative from the blank and positive from the stack with no layer, so the calculation doesn't show which way it moves a threshold.", "threshold_shift_of_all_cells_V": {"mean": -0.244, "standard_error": 0.07, "cells": 128, "mean_from_the_stack_with_no_layer": 0.021}, "r2SCAN": {"vacuum_step_hafnia_less_silica_eV": -0.386, "slab_gap_eV": 3.997, "highest_filled_state_shares": {"O": 0.91, "Si": 0.0, "Hf": 0.09, "Gd": 0.0, "Zr": 0.0}, "lowest_empty_state_shares": {"O": 0.15, "Si": 0.01, "Hf": 0.18, "Gd": 0.12, "Zr": 0.55}, "threshold_shift_V": -0.98, "largest_force_left_eV_per_angstrom": 0.487, "dopants": {"Gd": {"effective_coordination_number": 5.26, "oxygen_bond_angstrom": 2.299, "share_of_its_oxygens_on_Si": 0.5, "share_of_its_oxygens_on_Hf": 0.42}, "Zr": {"effective_coordination_number": 5.82, "oxygen_bond_angstrom": 2.135, "share_of_its_oxygens_on_Si": 0.09, "share_of_its_oxygens_on_Hf": 0.73}}, "Si_O_Si_bridges": 41, "oxygens_on_one_Si": 13, "O_O_bonds": 0}, "structure_from_the_learned_potentials": {"cell_angstrom": [10.5, 10.5, 29.0], "elements": "O O O O O Si Si O Si Si Si Si O O O O O O Si O O O Si O Si Si O Si Si O O O O O O Si O O O O Si O O O O Si Si Si O O O Si Si Si O O O O O O O Si O O O Si O O Si Si O O Hf O O O Hf Hf O O O O Hf O O Hf O O Hf O Hf O O O Hf O O O O O Hf Hf O O O O O O O Hf O O O O O O O Hf Hf Hf Hf O O O O O Hf O O Hf Hf O O Hf Hf O O Hf Hf O Hf Hf O O O Gd O O O O Zr Zr O Gd Gd O O Gd O Gd O O O O Gd", "tags": "000111011101001011000011101100111010001100010100101011000010011110001111122112112121112111222211122221122222211211121122211122222212112112111221111111111111111111111", "positions_angstrom": [[0.65, 7.372, 8.53], [7.923, 1.244, 8.759], [8.606, 9.774, 5.746], [1.957, 2.79, 12.86], [3.04, 9.745, 10.534], [7.667, 6.942, 9.929], [7.054, 9.508, 6.189], [6.367, 7.525, 10.732], [8.389, 2.783, 9.173], [5.304, 6.654, 11.578], [3.577, 5.791, 7.121], [5.509, 4.19, 13.293], [9.646, 9.429, 8.054], [1.666, 3.479, 5.194], [8.865, 8.014, 10.024], [0.365, 2.667, 7.292], [0.088, 5.585, 11.934], [2.276, 6.988, 10.664], [6.63, 6.561, 6.924], [2.725, 1.775, 6.816], [2.504, 6.864, 6.522], [7.392, 6.573, 8.369], [3.063, 3.036, 11.774], [3.568, 1.794, 10.823], [7.896, 2.782, 12.163], [6.426, 0.661, 8.496], [5.51, 0.362, 9.813], [9.05, 5.69, 12.274], [10.016, 9.482, 6.486], [9.395, 3.806, 5.421], [9.849, 3.002, 9.73], [8.144, 5.745, 10.887], [0.977, 1.012, 11.316], [0.58, 0.2, 6.303], [9.0, 1.641, 12.445], [1.262, 1.297, 7.305], [8.175, 3.65, 7.734], [7.003, 2.709, 5.495], [7.432, 2.974, 10.589], [4.521, 5.716, 10.533], [0.353, 3.848, 6.145], [1.536, 0.612, 8.734], [5.041, 6.431, 7.213], [4.357, 3.76, 12.308], [3.737, 4.37, 6.375], [2.726, 8.268, 11.531], [5.783, 1.675, 5.804], [3.136, 2.977, 5.81], [8.748, 4.105, 12.715], [4.432, 2.27, 5.077], [3.766, 0.484, 15.288], [7.929, 3.869, 6.148], [2.958, 5.584, 10.138], [1.505, 0.05, 10.207], [6.676, 9.743, 7.762], [6.801, 7.912, 6.019], [5.627, 1.62, 7.439], [6.175, 0.134, 5.362], [5.88, 5.722, 12.795], [0.434, 5.36, 6.762], [0.163, 8.031, 6.069], [10.169, 8.457, 9.218], [0.567, 9.218, 10.341], [6.584, 2.943, 13.155], [1.988, 8.924, 12.782], [0.928, 6.899, 6.975], [2.892, 5.455, 8.552], [7.207, 5.324, 6.037], [4.391, 0.407, 10.967], [2.004, 6.937, 16.28], [2.363, 4.182, 10.738], [3.162, 6.91, 15.144], [0.015, 2.247, 18.316], [1.62, 0.21, 21.91], [10.365, 8.316, 23.92], [8.853, 6.418, 18.154], [7.242, 7.82, 18.245], [3.368, 1.627, 22.393], [3.787, 9.204, 20.248], [8.404, 1.191, 18.111], [6.869, 0.257, 23.865], [9.044, 8.722, 19.284], [10.366, 6.875, 22.396], [2.738, 6.185, 17.553], [6.618, 9.554, 19.058], [8.556, 5.333, 19.858], [5.116, 7.99, 22.106], [3.415, 4.316, 20.143], [10.359, 8.269, 17.8], [5.074, 4.144, 14.838], [5.117, 9.463, 23.495], [8.628, 5.462, 21.911], [3.367, 0.258, 23.866], [8.614, 7.988, 22.109], [3.352, 2.943, 18.721], [3.56, 1.624, 20.166], [6.964, 6.714, 20.1], [6.863, 8.316, 23.923], [5.116, 2.741, 22.103], [6.868, 5.506, 23.865], [5.117, 4.213, 23.494], [1.719, 5.613, 19.753], [0.12, 10.325, 17.568], [10.37, 5.507, 23.87], [3.367, 5.508, 23.868], [3.368, 8.318, 23.921], [8.628, 0.21, 21.911], [1.619, 5.46, 21.911], [10.369, 0.256, 23.868], [7.823, 7.968, 14.843], [10.104, 1.361, 20.111], [8.617, 2.739, 22.108], [3.444, 6.718, 20.225], [7.152, 6.476, 16.254], [8.465, 8.765, 16.727], [1.616, 7.988, 22.11], [1.932, 8.562, 16.73], [3.268, 8.206, 18.682], [3.365, 6.878, 22.395], [6.864, 6.877, 22.396], [1.617, 9.463, 23.496], [9.83, 2.498, 16.405], [6.735, 4.187, 19.842], [4.73, 4.396, 17.987], [5.122, 0.214, 21.91], [10.369, 3.066, 23.918], [8.617, 9.462, 23.495], [6.865, 3.067, 23.919], [1.62, 2.738, 22.106], [1.619, 4.212, 23.495], [8.476, 0.073, 19.809], [3.369, 3.066, 23.92], [6.825, 1.351, 20.234], [5.081, 5.489, 19.723], [6.866, 1.629, 22.395], [10.354, 6.044, 20.345], [9.014, 3.765, 18.626], [8.62, 4.212, 23.495], [4.905, 0.163, 19.64], [5.177, 1.808, 17.998], [6.98, 2.684, 18.526], [10.368, 1.625, 22.394], [5.118, 5.463, 21.909], [2.001, 1.839, 17.579], [5.958, 8.333, 14.598], [0.23, 3.365, 11.632], [1.302, 7.68, 19.071], [4.207, 7.774, 12.122], [3.713, 10.028, 17.913], [0.393, 6.638, 16.307], [2.16, 0.181, 16.476], [9.121, 0.47, 16.018], [8.974, 9.568, 14.3], [5.573, 1.968, 15.662], [4.936, 5.862, 16.277], [7.281, 0.854, 15.543], [1.282, 3.836, 18.832], [8.815, 4.706, 16.548], [0.684, 0.405, 15.03], [4.12, 9.177, 14.045], [4.779, 10.485, 12.426], [5.2, 7.158, 18.204], [8.564, 6.666, 13.484], [7.058, 3.5, 16.702], [0.047, 10.43, 13.041]]}, "structure_after_r2SCAN": {"cell_angstrom": [10.5, 10.5, 29.0], "elements": "O O O O O Si Si O Si Si Si Si O O O O O O Si O O O Si O Si Si O Si Si O O O O O O Si O O O O Si O O O O Si Si Si O O O Si Si Si O O O O O O O Si O O O Si O O Si Si O O Hf O O O Hf Hf O O O O Hf O O Hf O O Hf O Hf O O O Hf O O O O O Hf Hf O O O O O O O Hf O O O O O O O Hf Hf Hf Hf O O O O O Hf O O Hf Hf O O Hf Hf O O Hf Hf O Hf Hf O O O Gd O O O O Zr Zr O Gd Gd O O Gd O Gd O O O O Gd", "tags": "000111011101001011000011101100111010001100010100101011000010011110001111122112112121112111222211122221122222211211121122211122222212112112111221111111111111111111111", "positions_angstrom": [[0.65, 7.372, 8.53], [7.923, 1.244, 8.759], [8.606, 9.774, 5.746], [2.056, 2.846, 12.879], [3.07, 9.754, 10.524], [7.699, 6.961, 9.913], [7.054, 9.508, 6.189], [6.422, 7.567, 10.722], [8.411, 2.785, 9.166], [5.351, 6.695, 11.554], [3.577, 5.791, 7.121], [5.58, 4.23, 13.241], [9.646, 9.429, 8.054], [1.666, 3.479, 5.194], [8.892, 8.034, 10.022], [0.365, 2.667, 7.292], [0.146, 5.638, 11.902], [2.332, 7.021, 10.647], [6.63, 6.561, 6.924], [2.725, 1.775, 6.816], [2.504, 6.864, 6.522], [7.392, 6.573, 8.369], [3.142, 3.057, 11.766], [3.62, 1.802, 10.818], [7.955, 2.849, 12.144], [6.426, 0.661, 8.496], [5.523, 0.36, 9.803], [9.104, 5.761, 12.234], [10.016, 9.482, 6.486], [9.395, 3.806, 5.421], [9.878, 3.002, 9.704], [8.196, 5.757, 10.844], [1.063, 1.07, 11.296], [0.58, 0.2, 6.303], [9.077, 1.732, 12.412], [1.262, 1.297, 7.305], [8.175, 3.65, 7.734], [7.003, 2.709, 5.495], [7.463, 3.015, 10.573], [4.576, 5.772, 10.486], [0.353, 3.848, 6.145], [1.536, 0.612, 8.734], [5.041, 6.431, 7.213], [4.463, 3.779, 12.232], [3.737, 4.37, 6.375], [2.798, 8.282, 11.534], [5.783, 1.675, 5.804], [3.136, 2.977, 5.81], [8.776, 4.191, 12.708], [4.432, 2.27, 5.077], [3.899, 0.67, 15.183], [7.929, 3.869, 6.148], [3.004, 5.607, 10.133], [1.548, 0.074, 10.206], [6.676, 9.743, 7.762], [6.801, 7.912, 6.019], [5.627, 1.62, 7.439], [6.175, 0.134, 5.362], [5.955, 5.762, 12.751], [0.434, 5.36, 6.762], [0.163, 8.031, 6.069], [10.195, 8.476, 9.223], [0.594, 9.25, 10.335], [6.651, 2.972, 13.14], [2.035, 8.934, 12.768], [0.928, 6.899, 6.975], [2.892, 5.455, 8.552], [7.207, 5.324, 6.037], [4.422, 0.408, 10.974], [2.265, 7.118, 16.135], [2.441, 4.198, 10.732], [3.328, 6.901, 14.922], [0.281, 2.557, 18.185], [1.919, 0.462, 21.729], [10.663, 8.568, 23.739], [9.089, 6.668, 18.016], [7.462, 8.094, 18.176], [3.666, 1.879, 22.212], [4.117, 9.419, 20.086], [8.705, 1.424, 17.971], [7.168, 0.509, 23.684], [9.243, 8.946, 19.179], [10.664, 7.128, 22.215], [3.007, 6.412, 17.432], [6.88, 9.84, 18.902], [8.836, 5.589, 19.699], [5.415, 8.242, 21.925], [3.682, 4.566, 19.994], [10.533, 8.393, 17.734], [5.174, 4.224, 14.784], [5.416, 9.715, 23.314], [8.926, 5.714, 21.73], [3.665, 0.51, 23.685], [8.912, 8.24, 21.928], [3.607, 3.19, 18.589], [3.839, 1.878, 20.022], [7.237, 6.954, 19.961], [7.162, 8.568, 23.742], [5.415, 2.994, 21.922], [7.167, 5.758, 23.684], [5.416, 4.465, 23.312], [2.014, 5.877, 19.584], [0.374, 10.366, 17.419], [10.668, 5.759, 23.689], [3.666, 5.76, 23.687], [3.666, 8.57, 23.74], [8.927, 0.462, 21.73], [1.918, 5.712, 21.73], [10.668, 0.508, 23.687], [7.912, 8.09, 14.776], [10.393, 1.606, 19.943], [8.916, 2.991, 21.927], [3.727, 6.966, 20.048], [7.44, 6.57, 16.096], [8.623, 8.933, 16.609], [1.915, 8.24, 21.928], [2.465, 8.766, 16.365], [3.586, 8.453, 18.509], [3.664, 7.13, 22.214], [7.163, 7.129, 22.215], [1.916, 9.715, 23.314], [10.119, 2.681, 16.292], [7.024, 4.457, 19.641], [4.998, 4.617, 17.861], [5.42, 0.466, 21.729], [10.668, 3.318, 23.736], [8.916, 9.714, 23.314], [7.164, 3.319, 23.738], [1.918, 2.991, 21.925], [1.918, 4.464, 23.314], [8.762, 0.333, 19.664], [3.668, 3.318, 23.739], [7.142, 1.616, 20.076], [5.348, 5.718, 19.569], [7.165, 1.881, 22.214], [10.647, 6.337, 20.138], [9.286, 4.019, 18.478], [8.919, 4.464, 23.314], [5.17, 0.421, 19.506], [5.447, 2.041, 17.903], [7.259, 2.918, 18.369], [10.667, 1.878, 22.212], [5.417, 5.715, 21.728], [2.23, 2.065, 17.498], [5.99, 8.329, 14.711], [0.283, 3.385, 11.641], [1.615, 7.98, 18.848], [4.268, 7.8, 12.116], [3.937, 10.314, 17.808], [0.645, 6.904, 16.219], [2.337, 0.392, 16.393], [9.329, 0.622, 15.946], [9.021, 9.68, 14.207], [5.704, 2.066, 15.566], [5.194, 6.058, 16.096], [7.497, 1.032, 15.476], [1.554, 4.127, 18.676], [9.065, 4.914, 16.336], [0.8, 0.521, 14.934], [4.118, 9.211, 14.143], [4.822, 10.454, 12.412], [5.473, 7.405, 18.051], [8.64, 6.796, 13.395], [7.308, 3.69, 16.55], [0.144, 10.424, 13.0]]}, "run_times": ["melt and quench of 2 cells with the learned potential PET-MAD, 64 runs (165 atoms): 2,067 to 12,737 s each on 4 vCPUs (AMD EPYC, Intel Xeon).", "r²SCAN relaxation in VASP, 128 runs (165 atoms): 1,001 to 4,158 s each on 16 vCPUs (AMD EPYC, Intel Xeon).", "HSE06 single point in VASP, 4 runs (165 atoms): 1,374 to 1,859 s each on 16 vCPUs (AMD EPYC, Intel Xeon)."]}